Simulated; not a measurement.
{"title": "HF breaking the last Ge–Si back bond of (*Si)GeI₃, with H₂O as the proton's relay, on Si(111), with one H on each top Si atom", "sort": "cleavage of the last back bond", "process": "chemical etching, by neutral molecules or atoms in a vacuum, with no ions, light or solvent", "equation": "(*Si)GeI₃ + HF(g) + H₂O(g) → *SiH + GeI₃F(g) + H₂O(g)", "notation": "A star marks an atom that is bound to the rest of the solid, a dot a dangling bond, and (g) one molecule or atom in the gas.", "surface": "Si(111), with one H on each top Si atom. In place of one H, a further Ge atom with I, I and I was bound to the surface.", "molecules": ["HF, hydrogen fluoride", "H₂O, water"], "series": [{"series": "A molecule breaks one of a surface atom's bonds (the etchant: HF; the surface: Si(111), with one H on each top Si atom; the site: 1; the bond: to *Si (a back bond); the atom's end groups: I₃; the atom's bonds to the solid: 1; the added atom: Ge)", "what_changes": "the proton's relay", "here": "H₂O"}, {"series": "A molecule breaks one of a surface atom's bonds (the etchant: HF; the proton's relay: H₂O; the surface: Si(111), with one H on each top Si atom; the site: 1; the bond: to *Si (a back bond); the atom's bonds to the solid: 1; the added atom: Ge)", "what_changes": "the atom's end groups", "here": "I₃"}], "method": {"slab": "The slab was cut from the bulk crystal, with 3 bilayers and an H-capped back. The lowest bilayer and its H are held. For this record DFT relaxed all but the 27 held atoms of the slab's 75 (GeSi₅₄H₁₇I₃), in a periodic cell of 11.53 by 11.53 Å at 120° (1.15 nm²) that is 27.5 Å high. The cell's sides and the held atoms' places were set beforehand, with our DFT code, another plane-wave PAW code.", "dft": "Plane-wave PAW DFT in VASP 6.6.1, with a cutoff of 500 eV, a 2×2 mesh of k-points shifted from Γ by 0.5 and 0.5 of a step, Gaussian smearing of 0.01 eV and a dipole correction. Each gas is one molecule in a box, at the same cutoff. The PAW datasets are VASP's F_GW_new, Ge_d, H_GW, I, O_GW_new and Si, whose projectors are applied in real space on slabs. Structures were converged on r²SCAN+rVV10's own forces, to 0.03 eV/Å unless a doubt says otherwise, by our optimiser, in which a learned potential only chooses the next point. Each energy is then a single point from a fresh start, with its total moment held at a whole number. Where a closed shell on a slab had orbitals that polarise easily, or a narrow gap, a start with opposed moments was tried too, and a triplet if that won, if the gap was narrow or, in r²SCAN+rVV10, if one atom had filled and empty levels close together. A molecule with a small gap was tried at other total moments. Other methods began from r²SCAN+rVV10's moments, and on a slab kept an open shell's total. The lowest state is given, and that search can miss a lower one. The values in HSE06-D3(BJ), rev-vdW-DF2 and RPBE are such single points on r²SCAN+rVV10's structures, and not those methods' own minima or saddles. RPBE has no dispersion term, so can put a state that dispersion binds, as it does a large adsorbed molecule, far too high. Short launches in RPBE start each run, seed its spins, and print the charges of r²SCAN+rVV10's orbitals, which they then hold still. Their energies and forces, of which VASP can warn, aren't used. HSE06's exact exchange is on VASP's coarser grid (PRECFOCK = Fast), which by an estimate puts about 1% of such cases off by 0.02 to 0.05 eV, or over 10% of a small value.", "search": "Paths were searched with the potential PET-MAD (PET-MAD-S 1.6, learned from r²SCAN without spin), with D3(BJ) added. From 1 choice of reacting atoms it relaxed 395 poses with the bonds half made, tried to climb from 49 of them to saddles, and drove the bonds from 30 other starts, and found 43 paths, repeats included. 5 of the lowest paths were then tried in DFT. A path, or another reaction altogether, may exist. Beside those counts, a second search from 40 new starts, with another learned potential, offered DFT one further path. The lowest product was also sought by a second search, from new starts.", "zero_point_terms": "They are harmonic, from the vibrations of 13 atoms at and around the reacting bonds, with all the others held. DFT's are from central differences of 0.03 Å, which soften the turning of an X–H, so that a free H₂'s or HF's reads up to about 200i cm⁻¹. "}, "known_errors": ["Where 17 saddles from the same search were set against experiments, mostly for small molecules on silicon and metals, r²SCAN+rVV10's energy from the gas was off by 0.38 eV on average (70% of their mean size), and too low in 16. Against seven measured activation energies of eliminations from silanes, halodisilanes and germanes in the gas, r²SCAN+rVV10 with zero-point terms was off by 0.18 eV on average (8%), and missed our mark on the changes between like reactions (0.28 eV off, or about 100% of their mean size). On those molecules ωB97M-V (7%) and CCSD(T) (5%) met our marks. The highest step of one atom's removal didn't predict the measured activation energies of eight whole etches of Si and SiO₂, and missed our mark. Three of those, all by halogens or their atoms, had a stage for which no path to a stable product was found, and the other five were off by 0.8 eV on average (about 80%). These checks, and any counts of repeated searches, are from calculations in our DFT code, another code. The quickest 26 of 28 steps that were searched afresh in both codes had the same sort of outcome, though in one a search found only a part of the path. Their r²SCAN+rVV10 barriers and other energies differed by a mean 0.018 eV (under 2%), and by at most 0.05 eV but for two reaction energies (0.13 and 0.28 eV), whose searches probably found different products. The other 2 weren't compared.", "In a random 44 steps with a whole barrier, a harder search from another seed moved that by a mean 0.04 eV (3%), and lowered no highest saddle by over 0.05 eV, but in two it found only a barrier 0.3 or 0.5 eV (5 or 48%) higher. Of eight with a partial or stray path, it lowered one by 1.05 eV (75% of those barriers' mean). Of 11 with no barrier, it gave a saddle in one. ", "Energies are electronic ones, extrapolated to no smearing, with no zero-point, thermal or entropy terms and no spin–orbit coupling. They hold for this slab and coverage, and the slab's size wasn't varied for this case."], "reacting_bonds": {"mechanism_searched": "The reacting Ge atom gains F, and the Si atom from which it parts gains H. The proton goes by way of H₂O, which takes it and gives up one of its own.", "where_the_product's_search_began": "by a relay", "bonds_to_form": ["Ge72–F76", "O78–H77", "Si46–H79"], "bonds_to_break": ["F76–H77", "O78–H79", "Ge72–Si46"]}, "outcome": "No path for this step was found, so the barrier is unknown. The search ended thus: “The search hadn't ended after 311 DFT calculations.” The product is the lowest that a separate search with the potential found, relaxed by DFT.", "values": [{"quantity": "barrier", "definition": "No path was found.", "eV": null}, {"quantity": "adsorption energy", "definition": "The energy of the adsorbed complex less that of the reactants apart. It's negative where the gas binds, before it reacts. Only places near the reacting sites were searched.", "eV": {"r²SCAN+rVV10": -0.84, "HSE06-D3(BJ)": -0.76, "rev-vdW-DF2": -0.78, "RPBE": -0.28}, "agreement": "The slab's 3 methods with dispersion agree on the sign, and span 0.08 eV, or 10% of r²SCAN+rVV10's value. RPBE, without dispersion, has the same sign as r²SCAN+rVV10.", "zero_point_term_to_add_eV": {"r²SCAN+rVV10": 0.14}}, {"quantity": "reaction energy", "definition": "The energy of the products apart less that of the reactants apart. It's negative where the step releases energy.", "eV": {"r²SCAN+rVV10": 0.19, "HSE06-D3(BJ)": 0.78, "rev-vdW-DF2": 0.37, "RPBE": -0.55}, "agreement": "The slab's 3 methods with dispersion agree on the sign, and span 0.59 eV, or 311% of r²SCAN+rVV10's value. RPBE, without dispersion, has the opposite sign to r²SCAN+rVV10.", "zero_point_term_to_add_eV": {"r²SCAN+rVV10": 0.0}}], "states": {"about": "All of these are r²SCAN+rVV10's, unless a key names another method. An atom's number is its place in the cell, and a bonded neighbour is any atom within about 1.3 times the sum of the covalent radii, which at a saddle can be a mere contact. Energies count from the surface before the step, with any arriving gas far away. Stiff vibrations are the harmonic ones above 1300 cm⁻¹, of the atoms around the reacting bonds alone. A slab's gap and edges are those of the whole thin slab at its k-points, surface states and underside included, so they aren't the material's own. Those points omit Γ, so they can overstate even the slab's gap, and serve only to compare states. Where a molecule has no bound empty level, its LUMO is a state of its box. The dipole is the whole cell's, and is positive where its positive end is on top. Bader's charges are left out where their basins were doubtful, and on a slab with covalent bonds between like atoms, where their signs can mislead. Hirshfeld's are on another scale, and are usually several times smaller. ", "in_order": [{"state": "the surface before the step", "is": "a minimum", "lengths_Å": {"Ge72–Si46": 2.45}, "bonded_neighbours_Å": {"Si46": "Si43 2.36, Si37 2.36, Si45 2.36, Ge72 2.45", "Ge72": "Si46 2.45, I74 2.55, I73 2.55, I75 2.55"}, "hirshfeld_charges_e": {"Si46": 0.02, "Ge72": 0.17}, "gap_eV": {"r²SCAN+rVV10": 1.41, "HSE06-D3(BJ)": 1.84}, "band_edges_from_the_vacuum_eV": {"r²SCAN+rVV10": {"highest_filled": -5.56, "lowest_empty": -4.14}, "HSE06-D3(BJ)": {"highest_filled": -5.81, "lowest_empty": -3.97}}, "dipole_e_Å": -0.32}, {"state": "the first arriving gas", "is": "a molecule of HF", "lengths_Å": {"F76–H77": 0.92}, "stiff_vibrations_per_cm": [4055], "bonded_neighbours_Å": {"F76": "H77 0.92", "H77": "F76 0.92"}, "hirshfeld_charges_e": {"F76": -0.22, "H77": 0.22}, "homo_lumo_gap_eV": {"r²SCAN+rVV10": 9.72, "HSE06-D3(BJ)": 10.73}}, {"state": "the second arriving gas", "is": "a molecule of H₂O", "lengths_Å": {"O78–H79": 0.96}, "stiff_vibrations_per_cm": [1629, 3778, 3882], "bonded_neighbours_Å": {"O78": "H79 0.96, H80 0.96", "H79": "O78 0.96"}, "hirshfeld_charges_e": {"O78": -0.31, "H79": 0.15}, "homo_lumo_gap_eV": {"r²SCAN+rVV10": 7.19, "HSE06-D3(BJ)": 7.95}}, {"state": "the adsorbed complex", "is": "a minimum off the path, the lowest that was found with the gas whole, which may lie at another site", "energy_eV": -0.84, "lengths_Å": {"O78–H77": 1.57, "F76–H77": 0.96, "O78–H79": 0.97, "H80–I74": 2.8, "F76–H71": 2.39}, "stiff_vibrations_per_cm": [1622, 3184, 3659, 3769], "bonded_neighbours_Å": {"H71": "Si54 1.48", "I74": "Ge72 2.57", "F76": "H77 0.96", "H77": "F76 0.96", "O78": "H79 0.97, H80 0.97", "H79": "O78 0.97", "H80": "O78 0.97"}, "hirshfeld_charges_e": {"H71": -0.07, "I74": -0.01, "F76": -0.23, "H77": 0.12, "O78": -0.22, "H79": 0.14, "H80": 0.12}, "gap_eV": {"r²SCAN+rVV10": 1.35, "HSE06-D3(BJ)": 1.8}, "dipole_e_Å": -0.31}, {"state": "the surface after the step", "is": "a minimum", "lengths_Å": {"Si46–H79": 1.5}, "stiff_vibrations_per_cm": [2146], "bonded_neighbours_Å": {"Si46": "H79 1.50, Si37 2.35, Si45 2.35, Si43 2.35", "H79": "Si46 1.50"}, "hirshfeld_charges_e": {"Si46": 0.06, "H79": -0.07}, "gap_eV": {"r²SCAN+rVV10": 1.43, "HSE06-D3(BJ)": 1.85}, "band_edges_from_the_vacuum_eV": {"r²SCAN+rVV10": {"highest_filled": -5.05, "lowest_empty": -3.62}, "HSE06-D3(BJ)": {"highest_filled": -5.32, "lowest_empty": -3.47}}, "dipole_e_Å": 0.0}, {"state": "the first leaving gas", "is": "a molecule of GeI₃F", "lengths_Å": {"Ge72–F76": 1.73}, "bonded_neighbours_Å": {"Ge72": "F76 1.73, I75 2.49, I73 2.49, I74 2.49", "F76": "Ge72 1.73"}, "hirshfeld_charges_e": {"Ge72": 0.32, "F76": -0.24}, "homo_lumo_gap_eV": {"r²SCAN+rVV10": 3.15, "HSE06-D3(BJ)": 3.89}}, {"state": "the second leaving gas", "is": "a molecule of H₂O", "lengths_Å": {"O78–H77": 0.96}, "stiff_vibrations_per_cm": [1630, 3779, 3882], "bonded_neighbours_Å": {"H77": "O78 0.96", "O78": "H77 0.96, H80 0.96"}, "hirshfeld_charges_e": {"H77": 0.15, "O78": -0.31}, "homo_lumo_gap_eV": {"r²SCAN+rVV10": 7.19, "HSE06-D3(BJ)": 7.95}}]}, "structures": {"about": "Positions in Å of the reacting groups and the atoms that hold them, with the vacuum along +z. The minima and saddles are r²SCAN+rVV10's. The slab is periodic in its plane, so two bonded atoms may be printed a cell apart.", "the surface before the step": "Si37 5.78 5.56 13.81; Si43 1.91 5.56 13.81; Si45 3.85 2.20 13.81; Si46 3.85 4.44 14.56; Ge72 3.85 4.45 17.01; I73 3.85 6.77 18.06; I74 1.85 3.29 18.07; I75 5.86 3.29 18.07", "the surface after the step": "Si37 5.77 5.55 13.76; Si43 1.92 5.55 13.76; Si45 3.84 2.22 13.76; Si46 3.85 4.44 14.52; H79 3.85 4.44 16.02"}, "run_times": ["relaxations with the learned potential PET-MAD and D3(BJ) (75 atoms): 35 s on 8 vCPUs (AMD EPYC).", "r²SCAN+rVV10 relaxation in VASP, with the learned potential PET-MAD choosing the steps, 2 runs (75 atoms): 587 to 588 s each on 16 vCPUs (AMD EPYC).", "r²SCAN+rVV10 single point in VASP, after a rough start in RPBE, 15 runs (72 to 80 atoms): 288 to 460 s each on 32 vCPUs (AMD EPYC, Intel Xeon).", "search for the step's paths with the learned potential PET-MAD and D3(BJ), 2 runs (80 atoms): 4,861 to 5,320 s each on 16 vCPUs (AMD EPYC, Intel Xeon).", "starts for a second search with the learned potential PET-MAD and D3(BJ), 2 runs (80 atoms): 249 to 286 s each on 8 vCPUs (AMD EPYC).", "searches for saddles and their ends with a learned potential, and not DFT, 2 runs (80 atoms): 134 to 464 s each on one shared H100.", "single points on a second search's paths with the learned potential PET-MAD and D3(BJ), 2 runs (80 atoms): 49 to 67 s each on 4 vCPUs (AMD EPYC, Intel Xeon).", "r²SCAN+rVV10 relaxation in VASP, with the learned potential PET-MAD choosing the steps, 13 runs (72 to 80 atoms): 226 to 1,190 s each on 32 vCPUs (AMD EPYC, Intel Xeon).", "r²SCAN+rVV10 relaxation of a molecule in VASP, with the learned potential PET-MAD choosing the steps, 5 runs (2 to 5 atoms): 79 to 258 s each on 8 vCPUs (AMD EPYC).", "r²SCAN+rVV10 single point of a molecule in VASP, after a rough start in RPBE, 5 runs (2 to 5 atoms): 91 to 406 s each on 8 vCPUs (AMD EPYC).", "r²SCAN+rVV10 search for saddles and their ends in VASP, with the learned potential PET-MAD choosing the steps, 2 runs (80 atoms): 86,537 to 86,571 s each on 32 vCPUs (AMD EPYC).", "search for the lowest product with the learned potential PET-MAD and D3(BJ), 2 runs (77 to 80 atoms): 81 to 94 s each on 16 vCPUs (AMD EPYC, Intel Xeon).", "first guesses at the step's saddles with the learned potential PET-MAD and D3(BJ) (77 atoms): 134 s on 16 vCPUs (Intel Xeon).", "relaxations with a learned potential, and not DFT (72 atoms): 13 s on one shared H100.", "checks of the proposed structures with the learned potential PET-MAD and D3(BJ) (77 atoms): 32 s on 8 vCPUs (AMD EPYC).", "rev-vdW-DF2 single point of a molecule in VASP, after a rough start in RPBE, 4 runs (2 to 5 atoms): 34 to 168 s each on 8 vCPUs (AMD EPYC, Intel Xeon).", "RPBE single point of a molecule in VASP, after a rough start in RPBE, 4 runs (2 to 5 atoms): 19 to 97 s each on 8 vCPUs (AMD EPYC, Intel Xeon).", "HSE06-D3(BJ) single point of a molecule in VASP, after a rough start in RPBE, 4 runs (2 to 5 atoms): 25 to 598 s each on 8 vCPUs (AMD EPYC, Intel Xeon).", "rev-vdW-DF2 single point in VASP, after a rough start in RPBE, 4 runs (72 to 80 atoms): 296 to 362 s each on 16 vCPUs (AMD EPYC, Intel Xeon).", "RPBE single point in VASP, after a rough start in RPBE, 4 runs (72 to 80 atoms): 184 to 262 s each on 16 vCPUs (AMD EPYC, Intel Xeon).", "HSE06-D3(BJ) single point in VASP, after a rough start in RPBE, 4 runs (72 to 80 atoms): 850 to 1,701 s each on 32 vCPUs (AMD EPYC, Intel Xeon).", "r²SCAN+rVV10 force constants by finite differences in VASP, 4 runs (72 to 80 atoms): 2,532 to 9,132 s each on 32 vCPUs (AMD EPYC, Intel Xeon).", "r²SCAN+rVV10 force constants by finite differences in VASP, 4 runs (2 to 5 atoms): 263 to 1,491 s each on 8 vCPUs (AMD EPYC, Intel Xeon)."]}